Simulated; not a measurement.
{"formula": "CsAs4F13", "space_group": "I-4", "property": "elastic stiffness", "method": {"name": "r²SCAN, from the stresses under strains of about 1% with the atoms relaxed, at 0 K", "program": "dft", "known_error": "In our tests of r²SCAN on semiconductors and insulators without moments, the bulk modulus was typically 6% from the measured one (167 crystals), and the shear modulus 4%, mostly too high (57)."}, "notes": ["The constants are the independent ones, in Voigt's notation, with x along a and y in the plane of a and b.", "The first three moduli are a polycrystal's, as Hill's means of Reuss's and Voigt's bounds, and they give the sound speeds and the Debye temperature. The hydrostatic bulk modulus is a single crystal's, in the limit of zero pressure. The minimum conductivity is Cahill's estimate of what vibrations alone would carry in the same solid fully disordered, at high temperature, and isn't the crystal's.", "An elastically stable crystal can still have unstable vibrations.", "The remaining notes are on the crystal's structure and ground state.", "The gap of a halide in r²SCAN is typically 25 to 35% too narrow, by our tests."], "structure": {"cell": {"a": 9.503, "c": 6.759}, "sites": [["Cs", "2a", 0, 0, 0], ["As", "8g", 0.0137, 0.3055, 0.4844], ["F", "2c", 0, 0.5, 0.25], ["F", "8g", 0.0764, 0.1658, 0.6367], ["F", "8g", 0.0835, 0.6463, 0.9237], ["F", "8g", 0.1141, 0.2409, 0.2885]], "relaxed_in": "r²SCAN", "starting_structure": "a measured one from the Crystallography Open Database"}, "values": {"bulk_modulus_GPa": 15.7, "shear_modulus_GPa": 6.7, "young_modulus_GPa": 17.6, "poisson_ratio": 0.31, "elastically_stable": true, "elastic_constants_GPa": {"C11": 21.5, "C12": 9.8, "C13": 12.8, "C33": 30.8, "C44": 8.5, "C66": 5.6, "C16": -1.9}, "density_g_per_cm3": 3.7, "hydrostatic_bulk_modulus_GPa": 15.2, "bulk_modulus_bounds_GPa": [15.2, 16.1], "shear_modulus_bounds_GPa": [6.4, 7.1], "universal_anisotropy_index": 0.63, "bulk_over_shear_modulus": 2.33, "young_moduli_along_x_y_z_GPa": [13.8, 13.8, 20.3], "linear_compressibilities_along_x_y_z_per_TPa": [28.3, 28.3, 8.96], "longitudinal_sound_speed_km_per_s": 2.58, "transverse_sound_speed_km_per_s": 1.35, "mean_sound_speed_km_per_s": 1.51, "debye_temperature_K": 175, "minimum_lattice_thermal_conductivity_W_per_m_K": 0.44}, "ground_state": {"method": "r²SCAN", "program": "dft", "energy_above_hull_meV_per_atom": 0, "magnetic_order": "none"}, "run_times": {"this_property": ["r²SCAN relaxation in a fixed cell for the elastic constants, 5 runs (18 atoms, 81 k-points): from 10 s (1 step) to 85 s (8 steps) on 16 vCPUs (AMD EPYC), summing to 3.9 min."]}}